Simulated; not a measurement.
{"series": "TiBr4* → TiBr3* + Br* on Al₃Ti(110)", "what_changes": "the layer that covers the face", "about": "These values are gathered from the members' own records, and the series may have further members that aren't given here. A pair of members is compared in the methods that have both. The methods disagree on it if two put it in opposite orders, each by more than any stated margin, and it's otherwise too close to tell if one is within that margin. Signs are counted likewise. A percentage is null where the mean size is within the margin. Agreement between methods doesn't show that they're right.", "quantities": [{"quantity": "the top above the free molecule, in eV", "methods_and_checks": ["Plane-wave PAW DFT. rev-vdW-DF2 made the structures and vibrations, from starts that learned potentials proposed, and r²SCAN+rVV10, optB88-vdW and RPBE are single points on those structures. optB88-vdW is close kin to rev-vdW-DF2, so their agreement shows little. RPBE has no dispersion, so it binds large fragments too weakly, to the slab and to each other. A star marks what is adsorbed. Energies are electronic, with no zero-point energy unless they say so. PET-MAD ran with D3 dispersion. A covered cell keeps its whole layer, and no barrier to getting through that is counted. Against 15 barriers of small molecules on Ru, Rh, Ir and NiAl, derived from measurements (three are those of functionals that match molecular beams, one of them RPBE), the mean absolute error was 0.41 eV (46% of the mean size) in rev-vdW-DF2, 0.50 (55%) in r²SCAN+rVV10, 0.35 (39%) in optB88-vdW and 0.16 (18%) in RPBE. On average rev-vdW-DF2 put the 7 from the gas 0.56 eV (77%) too low, the 5 splittings on the surface 0.29 eV (31%) too low and the 3 recombinations 0.28 eV (22%) too high. In rev-vdW-DF2, 29 differences between them of over 0.2 eV (0.87 on average) were 58% off, and 86% had the right sign. So rev-vdW-DF2 missed our pass mark (0.2 eV and 25%, with differences under 50% off and 85% right in sign). RPBE met it. Trends between faces are barely tested. No measured case had a halogen, a precursor or a large ligand, or was on Mo or a silicide. That check is of clean faces. Among spectators only two values were checked, water's binding among O on Ru and CO's barrier to burning among O on Rh (with 0.44 of a layer, against the measured 0.5), and the mean absolute error was 0.18 eV (20% of the mean size) in rev-vdW-DF2, 0.33 (37%) in r²SCAN+rVV10, 0.18 (21%) in optB88-vdW and 0.27 (30%) in RPBE. These are too few for a pass."], "members": [{"member": "none", "note": "In DFT a rough band between a minimum of the reactants and one of the products showed no saddle above both, so the top is the highest minimum on it.", "rev-vdW-DF2": -2.02, "r²SCAN+rVV10": -2.23, "optB88-vdW": -2.04, "RPBE": -0.8}, {"member": "CH3CH(CH2)CH3*, 5 in the cell, or 3.6 a nm² (CH3CH(CH2)CH3 is isobutyl, C4H9)", "note": "Its own record lists doubts. ", "r²SCAN+rVV10": 0.02, "RPBE": 3.43}, {"member": "C2H5*, 8 in the cell, or 5.7 a nm²", "note": "On the lowest proposed path DFT couldn't converge this step's saddle, so the barrier is only an estimate, which may be too high or too low. Its own record lists doubts. ", "rev-vdW-DF2": 0.82, "r²SCAN+rVV10": 0.41, "optB88-vdW": 0.62, "RPBE": 2.07}, {"member": "CH3*, 10 in the cell, or 7.1 a nm²", "note": "Its own record lists doubts. ", "rev-vdW-DF2": 0.73, "r²SCAN+rVV10": 0.56, "optB88-vdW": 0.85, "RPBE": 3.69}, {"member": "Al*, 24 in the cell, or 17.1 a nm²", "note": "The reactants are still whole on both sides of this saddle, so it only changes how they're bound. Its own record lists doubts.", "rev-vdW-DF2": -0.63, "r²SCAN+rVV10": -0.6, "optB88-vdW": -0.75, "RPBE": 0.3}, {"member": "H*, 24 in the cell, or 17.1 a nm²", "note": "Its own record lists doubts. ", "rev-vdW-DF2": -0.73, "r²SCAN+rVV10": -0.85, "optB88-vdW": -0.86, "RPBE": 0.49}, {"member": "Ti*, 25 in the cell, or 17.9 a nm²", "note": "On the lowest proposed path DFT found no saddle, and its start relaxed straight to the products. Its own record lists doubts.", "rev-vdW-DF2": -6.73, "r²SCAN+rVV10": -7.29, "optB88-vdW": -6.76, "RPBE": -5.14}]}]}